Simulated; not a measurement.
{"material": "amorphous SiO₂/largely crystalline HfO₂ with an oxide layer of 50% In and 50% Ti", "family": "dipole layers between amorphous silica and largely crystalline hafnia", "design": {"dopant": "In", "codopant": "Ti", "share": 50}, "added_cations_1e14_per_cm2": {"In": 3.63, "Ti": 3.63}, "method": "Learned potentials made this structure. NEP89 quenched the two films, and PET-MAD relaxed them, and then, with every mass set to 25 u, melted the middle of the stack at 5000 K, held it at 3200 K for 4.5 ps, cooled it to 1400 K in 9 ps and then to 100 K, and relaxed it. r²SCAN at 500 eV (PAW, Γ point, dipole correction) then relaxed it for up to 12 steps, towards 0.12 eV/Å. Atoms tagged 0 stayed where the potentials put them, and those tagged 2 moved as one body. The undoped stacks' and crystalline oxides' values were calculated beforehand in the DFT code, with the same PAW files. A threshold shift is the vacuum step of a blank, which is the same stack with a layer of HfO₂, less this stack's.", "check_against_measurements": "This method missed its check: for six elements, differences between mean shifts were 0.32 V off, where 0.25 was allowed and predicting no change gives 0.44. That supports a large change's direction, and not its size. The other quantities are unchecked. No measured shift was compared for In. Measured with Ti alone, in other stacks: about +0.25 V for 1 nm of its oxide (Maeng et al., Applied Physics Letters 96, 082905, 2010).", "limits": "There is no silicon channel, gate metal or fixed charge, and the layer was put at the interface by hand. The potentials have no explicit long-range electrostatics. PET-MAD's energies favour large dipoles more than r²SCAN's do, so it probably exaggerates differences between layers. The slab's free faces can set its gap. The melt's height is fixed by an assumed volume for each oxide, which the added thickness mostly repeats.", "note": "This is one small glass. Its step scatters from glass to glass by 0.6 to 1.2 V, depending on the layer, so only the mean of many is a prediction. A state's shares are as the DFT code divides it among the atoms, and another division would give other shares.", "zero_of_the_shifts": "The blank only adds HfO₂ to HfO₂, which should shift nothing, yet its vacuum step lies 0.26 ± 0.05 V from that of the stack with no layer, for an unknown cause. So the zero of these shifts is unsure by about that much, and those from the blank were mostly more negative than the measured ones. This layer's mean shift is negative from the blank and positive from the stack with no layer, so the calculation doesn't show which way it moves a threshold.", "threshold_shift_of_all_cells_V": {"mean": -0.048, "standard_error": 0.059, "cells": 126, "mean_from_the_stack_with_no_layer": 0.223}, "r2SCAN": {"vacuum_step_hafnia_less_silica_eV": -1.028, "slab_gap_eV": 3.011, "highest_filled_state_shares": {"Si": 0.0, "O": 0.96, "Hf": 0.04, "In": 0.0, "Ti": 0.0}, "lowest_empty_state_shares": {"Si": 0.02, "O": 0.44, "Hf": 0.04, "In": 0.29, "Ti": 0.21}, "threshold_shift_V": -0.756, "largest_force_left_eV_per_angstrom": 0.1, "dopants": {"In": {"effective_coordination_number": 4.29, "oxygen_bond_angstrom": 2.09, "share_of_its_oxygens_on_Si": 0.36, "share_of_its_oxygens_on_Hf": 0.5}, "Ti": {"effective_coordination_number": 4.68, "oxygen_bond_angstrom": 1.897, "share_of_its_oxygens_on_Si": 0.12, "share_of_its_oxygens_on_Hf": 0.69}}, "Si_O_Si_bridges": 43, "oxygens_on_one_Si": 10, "O_O_bonds": 0}, "structure_from_the_learned_potentials": {"cell_angstrom": [10.5, 10.5, 29.0], "elements": "Si Si Si O O Si O Si O O O O O Si O Si O Si O O O Si O O Si O O O O O Si Si Si O Si Si O Si O O O O Si O Si O O O O O Si Si O O O Si Si O O O Si O O Si O O O O O O O O O O Hf O Hf Hf Hf O O Hf O O O O O O Hf Hf O Hf Hf O O Hf Hf O O Hf Hf Hf O O O Hf O Hf O Hf Hf O O O O O Hf O O Hf O O O O O O O O O O Hf O O O O O Hf O O Hf O O O Hf O O In O O O Ti O In Ti O O Ti In O Ti In O O O O O", "tags": "0111111110000101010111011111001000110011111001111100000000010000100101112111222211211221122121221212212121112212111211221111212112112221212222211111111111111111111111", "positions_angstrom": [[6.223, 4.49, 6.532], [6.153, 4.272, 9.636], [8.889, 4.068, 11.222], [2.578, 3.172, 10.328], [1.117, 5.266, 16.654], [8.9, 7.118, 11.534], [9.743, 3.328, 10.06], [2.11, 8.155, 14.033], [8.458, 7.642, 12.994], [4.187, 0.811, 5.882], [7.568, 8.087, 5.983], [6.368, 3.982, 8.06], [7.666, 4.291, 5.784], [3.468, 7.296, 11.357], [9.73, 7.758, 7.464], [3.887, 2.431, 10.879], [4.166, 2.169, 8.076], [7.718, 0.452, 11.76], [9.373, 4.705, 7.719], [9.379, 5.575, 11.582], [0.396, 1.174, 13.483], [0.147, 10.332, 12.665], [4.89, 8.663, 6.337], [9.03, 10.275, 12.448], [7.703, 7.675, 14.447], [4.95, 7.77, 10.888], [7.601, 7.197, 10.579], [7.175, 9.164, 14.852], [3.679, 10.112, 8.175], [10.27, 10.38, 7.192], [7.361, 10.461, 9.434], [9.988, 9.17, 8.206], [6.169, 7.696, 6.792], [6.127, 0.39, 8.357], [6.143, 7.22, 9.902], [1.956, 4.652, 10.709], [9.416, 6.224, 5.435], [9.2, 7.764, 5.93], [5.561, 5.749, 9.619], [1.009, 4.96, 9.411], [0.808, 10.304, 11.175], [10.194, 7.948, 10.924], [0.975, 8.861, 10.433], [8.571, 9.499, 8.883], [10.389, 3.931, 8.731], [3.157, 7.496, 12.951], [8.012, 1.23, 10.301], [7.439, 4.243, 10.569], [2.425, 8.29, 10.677], [6.51, 6.57, 14.491], [9.216, 4.729, 6.088], [3.746, 9.859, 6.555], [6.428, 7.874, 8.416], [5.076, 3.48, 5.927], [2.205, 9.547, 6.014], [0.645, 10.102, 5.859], [0.906, 2.618, 6.189], [0.977, 9.071, 8.826], [0.717, 1.18, 5.387], [5.189, 3.28, 10.489], [3.995, 2.358, 6.456], [5.842, 6.102, 6.494], [2.51, 2.918, 6.064], [4.596, 0.791, 8.838], [4.207, 0.924, 10.372], [0.59, 2.769, 7.809], [10.373, 3.712, 5.513], [9.788, 0.817, 18.144], [10.183, 8.895, 5.164], [8.969, 3.148, 12.525], [5.098, 1.264, 15.319], [3.099, 5.793, 10.867], [9.839, 4.723, 22.014], [2.65, 3.868, 18.196], [6.522, 2.125, 19.723], [5.705, 6.558, 17.851], [1.09, 0.588, 22.307], [6.339, 8.496, 23.404], [2.835, 3.25, 23.406], [6.339, 9.97, 22.015], [2.987, 8.737, 15.253], [1.119, 10.256, 18.125], [6.338, 1.998, 21.821], [2.947, 9.102, 18.09], [4.757, 8.584, 19.786], [4.587, 1.953, 23.779], [1.089, 1.958, 23.779], [3.044, 6.566, 18.05], [4.631, 10.227, 18.648], [9.839, 3.252, 23.407], [2.84, 9.973, 22.021], [9.605, 7.48, 19.718], [6.336, 3.249, 23.406], [1.272, 0.856, 19.991], [1.089, 7.206, 23.78], [9.842, 8.501, 23.408], [4.049, 7.82, 16.706], [2.839, 2.0, 21.821], [7.982, 8.457, 19.192], [4.588, 0.586, 22.306], [4.586, 5.835, 22.3], [6.641, 0.188, 16.038], [6.342, 7.247, 21.817], [4.58, 6.01, 20.187], [8.085, 1.954, 23.778], [2.772, 2.395, 19.76], [2.481, 3.172, 14.92], [4.44, 4.991, 18.387], [8.09, 7.203, 23.773], [1.088, 5.84, 22.304], [6.42, 7.283, 19.648], [1.085, 4.4, 23.833], [4.987, 3.982, 16.63], [6.219, 0.952, 18.012], [4.58, 0.897, 20.257], [4.587, 4.394, 23.827], [9.686, 2.19, 19.675], [1.255, 6.042, 20.073], [9.845, 2.002, 21.823], [2.84, 8.499, 23.406], [4.083, 6.198, 15.55], [3.162, 1.154, 18.103], [4.779, 3.326, 19.524], [5.425, 9.267, 16.968], [8.087, 4.396, 23.829], [8.055, 6.145, 20.245], [9.841, 9.973, 22.02], [1.168, 1.131, 16.481], [7.002, 1.305, 12.944], [6.338, 4.72, 22.014], [2.669, 7.603, 19.742], [0.331, 8.774, 17.027], [4.59, 7.201, 23.773], [2.838, 7.25, 21.819], [9.849, 7.252, 21.82], [9.901, 3.24, 15.145], [8.088, 5.835, 22.302], [8.03, 3.297, 19.434], [2.836, 4.722, 22.018], [8.088, 0.585, 22.306], [4.591, 9.643, 23.831], [8.087, 9.645, 23.832], [1.091, 9.648, 23.836], [10.476, 6.992, 16.379], [3.65, 2.176, 12.467], [0.936, 9.118, 13.442], [1.633, 2.654, 13.12], [10.212, 3.325, 17.873], [7.016, 3.632, 14.626], [0.895, 8.642, 19.647], [0.87, 4.731, 18.49], [8.368, 1.27, 15.683], [5.389, 2.454, 13.614], [8.496, 2.654, 14.247], [6.819, 9.832, 10.892], [0.967, 3.411, 19.968], [10.094, 1.96, 16.582], [2.387, 5.181, 14.982], [8.091, 0.888, 20.273], [5.633, 5.074, 15.066], [3.553, 2.353, 16.458], [1.359, 4.438, 12.216], [1.243, 6.881, 14.624], [4.68, 4.424, 13.737], [8.774, 7.137, 15.525], [9.992, 6.225, 18.211]]}, "structure_after_r2SCAN": {"cell_angstrom": [10.5, 10.5, 29.0], "elements": "Si Si Si O O Si O Si O O O O O Si O Si O Si O O O Si O O Si O O O O O Si Si Si O Si Si O Si O O O O Si O Si O O O O O Si Si O O O Si Si O O O Si O O Si O O O O O O O O O O Hf O Hf Hf Hf O O Hf O O O O O O Hf Hf O Hf Hf O O Hf Hf O O Hf Hf Hf O O O Hf O Hf O Hf Hf O O O O O Hf O O Hf O O O O O O O O O O Hf O O O O O Hf O O Hf O O O Hf O O In O O O Ti O In Ti O O Ti In O Ti In O O O O O", "tags": "0111111110000101010111011111001000110011111001111100000000010000100101112111222211211221122121221212212121112212111211221111212112112221212222211111111111111111111111", "positions_angstrom": [[6.223, 4.49, 6.532], [6.165, 4.272, 9.638], [8.916, 4.078, 11.181], [2.597, 3.208, 10.342], [1.374, 5.417, 16.57], [8.97, 7.124, 11.5], [9.737, 3.292, 10.031], [2.194, 8.249, 13.972], [8.585, 7.655, 12.964], [4.187, 0.811, 5.882], [7.568, 8.087, 5.983], [6.368, 3.982, 8.06], [7.666, 4.291, 5.784], [3.506, 7.349, 11.313], [9.73, 7.758, 7.464], [3.893, 2.443, 10.888], [4.166, 2.169, 8.076], [7.752, 0.462, 11.739], [9.373, 4.705, 7.719], [9.434, 5.575, 11.519], [0.372, 1.255, 13.423], [0.181, 10.397, 12.612], [4.89, 8.663, 6.337], [9.071, 10.278, 12.401], [7.858, 7.766, 14.421], [4.994, 7.802, 10.861], [7.651, 7.21, 10.567], [7.381, 9.278, 14.772], [3.679, 10.112, 8.175], [10.27, 10.38, 7.192], [7.366, 10.468, 9.429], [9.988, 9.17, 8.206], [6.169, 7.696, 6.792], [6.127, 0.39, 8.357], [6.187, 7.223, 9.902], [1.981, 4.691, 10.723], [9.416, 6.224, 5.435], [9.2, 7.764, 5.93], [5.592, 5.754, 9.644], [0.995, 4.955, 9.439], [0.825, 10.368, 11.119], [10.263, 7.957, 10.912], [1.012, 8.908, 10.426], [8.571, 9.499, 8.883], [10.389, 3.931, 8.731], [3.229, 7.534, 12.912], [8.025, 1.239, 10.275], [7.454, 4.24, 10.566], [2.48, 8.386, 10.676], [6.632, 6.704, 14.474], [9.216, 4.729, 6.088], [3.746, 9.859, 6.555], [6.428, 7.874, 8.416], [5.076, 3.48, 5.927], [2.205, 9.547, 6.014], [0.645, 10.102, 5.859], [0.906, 2.618, 6.189], [0.977, 9.071, 8.826], [0.717, 1.18, 5.387], [5.209, 3.276, 10.494], [3.995, 2.358, 6.456], [5.842, 6.102, 6.494], [2.51, 2.918, 6.064], [4.596, 0.791, 8.838], [4.197, 0.938, 10.369], [0.59, 2.769, 7.809], [10.373, 3.712, 5.513], [10.023, 0.93, 18.066], [10.183, 8.895, 5.164], [9.033, 3.158, 12.472], [5.268, 1.395, 15.252], [3.097, 5.865, 10.804], [10.108, 4.866, 21.918], [2.91, 4.001, 18.112], [6.775, 2.241, 19.621], [5.96, 6.675, 17.752], [1.359, 0.731, 22.211], [6.608, 8.639, 23.308], [3.104, 3.393, 23.31], [6.608, 10.113, 21.918], [3.093, 8.805, 15.185], [1.337, 10.362, 18.045], [6.607, 2.141, 21.725], [3.163, 9.233, 18.001], [5.001, 8.713, 19.666], [4.856, 2.096, 23.683], [1.358, 2.101, 23.683], [3.303, 6.702, 17.991], [4.854, 10.361, 18.539], [10.107, 3.395, 23.31], [3.109, 10.116, 21.924], [9.852, 7.6, 19.628], [6.604, 3.392, 23.31], [1.53, 0.984, 19.895], [1.358, 7.349, 23.684], [10.111, 8.644, 23.312], [4.237, 7.932, 16.607], [3.108, 2.143, 21.724], [8.24, 8.587, 19.093], [4.857, 0.729, 22.21], [4.855, 5.978, 22.203], [6.811, 0.311, 15.933], [6.611, 7.39, 21.721], [4.87, 6.133, 20.098], [8.353, 2.096, 23.681], [3.018, 2.529, 19.674], [2.637, 3.297, 14.904], [4.698, 5.134, 18.311], [8.358, 7.346, 23.677], [1.357, 5.982, 22.207], [6.673, 7.416, 19.549], [1.354, 4.543, 23.736], [5.256, 4.093, 16.563], [6.457, 1.059, 17.906], [4.843, 1.018, 20.152], [4.856, 4.537, 23.731], [9.932, 2.327, 19.583], [1.522, 6.181, 19.976], [10.114, 2.145, 21.726], [3.108, 8.642, 23.31], [4.235, 6.27, 15.502], [3.385, 1.289, 18.006], [5.036, 3.45, 19.426], [5.602, 9.393, 16.834], [8.356, 4.539, 23.732], [8.307, 6.282, 20.148], [10.11, 10.116, 21.923], [1.362, 1.197, 16.358], [7.062, 1.321, 12.925], [6.607, 4.863, 21.918], [2.911, 7.752, 19.66], [0.527, 8.857, 16.977], [4.859, 7.344, 23.676], [3.106, 7.393, 21.723], [10.118, 7.395, 21.724], [10.12, 3.333, 15.036], [8.356, 5.978, 22.205], [8.279, 3.417, 19.308], [3.104, 4.865, 21.921], [8.357, 0.728, 22.21], [4.86, 9.786, 23.735], [8.356, 9.788, 23.736], [1.36, 9.791, 23.74], [10.641, 7.09, 16.325], [3.694, 2.218, 12.483], [1.036, 9.232, 13.392], [1.683, 2.704, 13.202], [10.491, 3.427, 17.76], [7.178, 3.738, 14.548], [1.13, 8.78, 19.571], [1.124, 4.866, 18.388], [8.556, 1.389, 15.635], [5.512, 2.562, 13.516], [8.661, 2.748, 14.22], [6.834, 9.844, 10.89], [1.217, 3.55, 19.878], [10.316, 2.052, 16.505], [2.551, 5.314, 14.803], [8.353, 1.026, 20.171], [5.804, 5.166, 15.007], [3.787, 2.526, 16.401], [1.47, 4.504, 12.27], [1.316, 6.976, 14.532], [4.83, 4.531, 13.666], [8.918, 7.229, 15.506], [10.214, 6.304, 18.146]]}, "run_times": ["melt and quench of 2 cells with the learned potential PET-MAD, 64 runs (166 atoms): 2,006 to 6,057 s each on 4 vCPUs (AMD EPYC, Intel Xeon).", "r²SCAN relaxation, 127 runs (166 atoms): 87 to 971 s each on 16 vCPUs (AMD EPYC, Intel Xeon).", "HSE06 single point, 4 runs (166 atoms): 554 to 1,938 s each on 16 vCPUs (AMD EPYC, Intel Xeon)."]}